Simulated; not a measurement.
{"formula": "Sr5Ti2N6", "space_group": "C2/c", "property": "Bader charges", "method": {"name": "r²SCAN, with Bader's analysis of the density", "program": "our DFT code", "known_error": "In our tests on over 100 crystals, our DFT code's and VASP's mean charges of an element differed by 0.01 e in the median, and by about 0.3 e at most, in perchlorates, where our DFT code's match a calculation with all the electrons."}, "notes": ["Sites are numbered by element in the order of the structure's list, and are given only where an element's atoms differ by 0.05 e or more.", "A Bader charge is not an oxidation state: in a salt it's usually smaller, and in an alloy it also counts how the atoms share the space.", "Our own script averages the atoms' charges, and gives any maximum of the density on a bond between two like atoms of a non-metal or metalloid to those atoms.", "The remaining notes are on the crystal's structure and ground state.", "The gap in r²SCAN is typically 20 to 30% too narrow, by our tests."], "caution": "The crystal's structure or ground state is in some doubt; see the notes after the results.", "values": {"mean_charges_e": {"Sr": 1.46, "Ti": 1.87, "N": -1.84}, "charges_of_unlike_sites_e": {"N1": -1.86, "N2": -1.89, "N3": -1.76}, "mean_basin_volumes_Å3": {"Sr": 19.3, "Ti": 8.8, "N": 21.0}}, "structure": {"cell": {"a": 10.581, "b": 6.826, "c": 13.593, "beta": 101.83}, "sites": [["Sr", "4e", 0, 0.1426, 0.25], ["Sr", "8f", 0.0402, 0.2371, 0.0012], ["Sr", "8f", 0.1559, 0.3812, 0.7213], ["Ti", "8f", 0.224, 0.3905, 0.4285], ["N", "8f", 0.0555, 0.4847, 0.3761], ["N", "8f", 0.1479, 0.0261, 0.6444], ["N", "8f", 0.2121, 0.1044, 0.4266]], "relaxed_in": "r²SCAN", "starting_structure": "a calculated one from the Materials Project"}, "ground_state": {"method": "r²SCAN", "program": "our DFT code", "energy_above_hull_meV_per_atom": 35, "magnetic_order": "none"}, "notes_on_the_results": {"notes": ["The remaining notes are on the crystal's structure and ground state.", "The crystal lies 35 meV per atom above another structure of this formula, one built by analogy with a form of Ba₅Ti₂N₆, in space group P-1."]}, "run_times": {"this_property": ["Our DFT code, r²SCAN single point with Bader charges (26 atoms, 96 k-points): 19 s on 16 vCPUs (AMD EPYC)."]}}